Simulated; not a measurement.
{"formula": "Ca2SnIrO6", "space_group": "P2_1/c", "property": "Bader charges", "method": {"name": "r²SCAN, with Bader's analysis of the density", "program": "our DFT code", "known_error": "In our tests on over 100 crystals, our DFT code's and VASP's mean charges of an element differed by 0.01 e in the median, and by about 0.3 e at most, in perchlorates, where our DFT code's match a calculation with all the electrons."}, "notes": ["A Bader charge is not an oxidation state: in a salt it's usually smaller, and in an alloy it also counts how the atoms share the space.", "Our own script averages the atoms' charges, and gives any maximum of the density on a bond between two like atoms of a non-metal or metalloid to those atoms.", "The values leave out spin–orbit coupling.", "The remaining notes are on the crystal's structure and ground state.", "With spin–orbit coupling a gap in r²SCAN is usually too narrow, so it needn't be nearer the real one than the gap without.", "The magnetic orders were compared without spin–orbit coupling, which is strong on Ir, and can change which is lowest.", "r²SCAN can choose the wrong magnetic order, or give one to a crystal that really has none."], "caution": "The crystal's structure or ground state is in some doubt; see the notes after the results.", "structure": {"cell": {"a": 5.426, "b": 5.683, "c": 9.392, "beta": 124.32}, "sites": [["Ca", "4e", 0.2683, 0.058, 0.7505], ["Sn", "2a", 0, 0, 0], ["Ir", "2d", 0.5, 0, 0.5], ["O", "4e", 0.151, 0.0404, 0.2556], ["O", "4e", 0.2527, 0.6973, 0.0524], ["O", "4e", 0.3595, 0.1982, 0.0538]], "relaxed_in": "r²SCAN", "starting_structure": "a calculated one from the Alexandria database"}, "values": {"mean_charges_e": {"Ca": 1.6, "Sn": 2.53, "Ir": 1.77, "O": -1.25}, "mean_basin_volumes_Å3": {"Ca": 11.2, "Sn": 9.8, "Ir": 12.3, "O": 12.5}}, "ground_state": {"method": "r²SCAN", "program": "our DFT code", "energy_above_hull_meV_per_atom": 57, "magnetic_order": "antiferromagnetic"}, "notes_on_the_results": {"notes": ["The remaining notes are on the crystal's structure and ground state.", "The ground state's band edges weren't searched for again with spin–orbit coupling, so its gap with that may be too wide.", "Without a U, the gap in r²SCAN of a compound with moments on an open d shell can be several times too narrow."]}, "run_times": {"this_property": ["Our DFT code, r²SCAN single point with Bader charges (40 atoms, 80 k-points, spin-polarised): 54 s on 16 vCPUs (AMD EPYC)."]}}